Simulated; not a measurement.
{"formula": "Y5AgAl2", "space_group": "I4/mcm", "property": "orbital make-up of the electronic states", "method": {"name": "r²SCAN, with Löwdin's projections of the states", "program": "our DFT code", "known_error": "In our tests on 61 crystals, our DFT code and VASP agreed within 0.05 eV on a centre and 1 point on a share nine times in ten, but another choice of orbitals often changes a share by 10 to 60% of itself, and typically moves a centre by 0.1 eV, or by 0.3 for an early metal's d and 0.7 for a metal's p."}, "notes": ["Our DFT code projects the states on free atoms' orbitals, made orthogonal by Löwdin's method, and our own script averages over energy, so counts and shares are approximate.", "A shell's centre is the mean energy of the middle 80% of its filled states, over all its element's atoms, and its marks are the means around their 10% and 90% points. Its count includes its share of the bonds, so a formally empty shell has one too.", "Energies are from the Fermi level, and states are counted down to −12 eV, or −17 for Y 4d and Al 3p. A shell may have gaps between its marks, so its centre is a mean and needn't be a level. Weight in a distant band can pull a mark far out, and the centre too.", "Densities of states are of both spins, and are converged to about 5%, except beside narrow peaks and in dips. Those at the Fermi level are averaged over about 0.1 eV, so beside a steep edge they take in its tail.", "The rest of the states lies in shells that aren't named, such as most elements' outer s, or in no orbital, as between the atoms. Most metals' empty p shells aren't projected on, so their neighbours' counts and shares take in part of that weight.", "The d shell of Y is wide enough to take in part of the neighbours' states, so its weight in the filled states and at the Fermi level can be too high."], "values": {"filled_shells": {"Y 4d": {"electrons_per_atom": 2.0, "centre_eV": -1.34, "lower_mark_eV": -4.1, "upper_mark_eV": -0.2}, "Ag 4d": {"electrons_per_atom": 9.7, "centre_eV": -4.99, "lower_mark_eV": -5.1, "upper_mark_eV": -4.9}, "Al 3p": {"electrons_per_atom": 2.5, "centre_eV": -1.71, "lower_mark_eV": -4.2, "upper_mark_eV": -0.4}}, "states_at_the_fermi_level_per_eV_per_atom": 0.74, "mean_states_per_eV_per_atom_in_ranges_from_the_fermi_level": {"−1.5 to 0 eV": 0.89, "−0.3 to 0 eV": 0.82, "0 to 0.3 eV": 1.18, "0 to 1.5 eV": 1.09}, "shares_at_the_fermi_level_percent": {"Y 4d": 76, "Al 3p": 9, "Ag 4d": 1, "the rest": 15}, "states_at_the_fermi_level_per_eV_per_atom_of_its_element": {"Y 4d": 0.9, "Ag 4d": 0.03, "Al 3p": 0.26}}, "structure": {"cell": {"a": 7.676, "c": 14.759}, "sites": [["Y", "4c", 0, 0, 0], ["Y", "16l", 0.1692, 0.6692, 0.1473], ["Ag", "4a", 0, 0, 0.25], ["Al", "8h", 0.3791, 0.8791, 0]], "relaxed_in": "r²SCAN", "starting_structure": "a calculated one from the Alexandria database"}, "ground_state": {"method": "r²SCAN", "program": "our DFT code", "energy_above_hull_meV_per_atom": 34, "magnetic_order": "none"}, "notes_on_the_results": {"notes": ["Within 1.5 eV of the Fermi level the density of states, per eV and atom and averaged over about 0.1 eV, is highest (1.55) at +0.60 eV. It stays above half of that from +0.03 to +1.23 eV. Within 1.5 eV of the Fermi level it is lowest (0.46) at the upper end of that range."]}, "run_times": {"this_property": ["Our DFT code, r²SCAN single point with density of states (16 atoms, 5×5×5 k-mesh, 10×10×10 k-mesh for the density of states): 37 s on 16 vCPUs (Intel Xeon)."]}}